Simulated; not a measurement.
{"formula": "Sr2CrSbO6", "space_group": "I4/m", "property": "orbital make-up of the electronic states", "method": {"name": "r²SCAN+U (U = 1 eV on Cr), with Löwdin's projections of the states", "program": "our DFT code", "known_error": "In our tests on eleven compounds of Cr to Ni, VASP's U, which acts on other orbitals than our DFT code's, gave the d states 1 to 9 points more of the valence edge, in one made the lowest empty state another band's, and moved the d states' centre up by up to 0.4 eV and the anion's p down by up to 0.6 in the five where those were compared, while another choice of orbitals often changes a share by 10 to 60% of itself."}, "notes": ["Our DFT code projects the states on free atoms' orbitals, made orthogonal by Löwdin's method, and our own script averages over energy, so counts and shares are approximate.", "A shell's centre is the mean energy of the middle 80% of its filled states, over all its element's atoms, and its marks are the means around their 10% and 90% points. Its count includes its share of the bonds, so a formally empty shell has one too.", "What a shell has below the lowest energy that is counted, as in the 2s bands of N, O and F, is left out, so its count can be short.", "Energies are from the valence-band top, and states are counted down to −12 eV, or −17 for Sb 5s. A shell may have gaps between its marks, so its centre is a mean and needn't be a level. Weight in a distant band can pull a mark far out, and the centre too.", "The U lowers the filled states of the shell that it acts on and raises the empty ones, so these figures depend on its size.", "The shares of the highest filled and the lowest empty state are means over any states that are degenerate with them. Those within 0.3 eV can differ, since a flatter band nearby can outweigh that state.", "The rest of the states lies in shells that aren't named, such as most elements' outer s, or in no orbital, as between the atoms. Most metals' empty p shells aren't projected on, so their neighbours' counts and shares take in part of that weight.", "The empty d shell of Sr is projected on for the shares, and not for the counts.", "The d shell of Sr is wide enough to take in part of the neighbours' states, so its weight in the filled states can be too high.", "These states are calculated without spin–orbit coupling, which would split Sb 5p.", "The remaining notes are on the crystal's structure and ground state.", "In our tests on oxides, the gap in r²SCAN with a U missed measured ones by 0.5 eV on average, and was about as often too wide as too narrow.", "r²SCAN+U can choose the wrong magnetic order, or give one to a crystal that really has none."], "structure": {"cell": {"a": 5.545, "c": 7.963}, "sites": [["Sr", "4d", 0, 0.5, 0.25], ["Cr", "2a", 0, 0, 0], ["Sb", "2b", 0, 0, 0.5], ["O", "4e", 0, 0, 0.2514], ["O", "8h", 0.2138, 0.289, 0]], "relaxed_in": "r²SCAN+U (U = 1 eV on Cr)", "starting_structure": "a calculated one from the Materials Project"}, "values": {"filled_shells": {"Cr 3d": {"electrons_per_atom": 4.1, "centre_eV": -2.26, "lower_mark_eV": -4.9, "upper_mark_eV": -0.2}, "Sb 5s": {"electrons_per_atom": 0.6, "centre_eV": -8.64, "lower_mark_eV": -9.0, "upper_mark_eV": -8.4}, "Sb 5p": {"electrons_per_atom": 1.0, "centre_eV": -5.45, "lower_mark_eV": -6.0, "upper_mark_eV": -3.6}, "O 2p": {"electrons_per_atom": 5.2, "centre_eV": -2.81, "lower_mark_eV": -5.7, "upper_mark_eV": -1.1}}, "shares_within_0.3_eV_of_the_valence_band_top_percent": {"Cr 3d": 53, "O 2p": 41, "Sr 4d": 2, "the rest": 3}, "shares_within_0.3_eV_of_the_conduction_band_bottom_percent": {"Cr 3d": 58, "Sb 5s": 15, "O 2p": 13, "the rest": 14}, "shares_of_the_highest_filled_state_percent": {"Cr 3d": 51, "O 2p": 44, "Sr 4d": 2, "Sb 5s": 1, "the rest": 2}, "shares_of_the_lowest_empty_state_percent": {"Cr 3d": 58, "Sb 5s": 16, "O 2p": 12, "the rest": 14}}, "ground_state": {"method": "r²SCAN+U", "program": "our DFT code", "energy_above_hull_meV_per_atom": 0, "magnetic_order": "antiferromagnetic"}, "run_times": {"this_property": ["Our DFT code, r²SCAN+U single point with density of states, 2 runs (20 atoms, 100 k-points, 700-point k-mesh for the density of states, spin-polarised): 55 to 56 s each on 16 vCPUs (AMD EPYC).", "Of these, the runs added for the analysis of the shells (methods run: r²SCAN+U) used 15 vCPU-minutes.", "Of these, the runs added for the analysis of the band edges (methods run: r²SCAN+U) used 15 vCPU-minutes.", "A calculation may also rest on runs that weren't added for it."]}}